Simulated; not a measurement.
{"what": "Modifying a surface, as before an etch: O replaced by 2 Cl, on bare hexagonal La₂O₃(0001)", "coverage": "4 exchanges in the cell, which is 3.3 per nm², or 4/9 for each (1×1) cell of the unreconstructed face", "series": "The coverage changes, through 1, 2, 4, 7 and 9 in the cell.", "method": "Plane-wave PAW DFT in our DFT code, with a smooth cutoff centred on 570 eV, a Γ-centred 2×2 mesh, a dipole correction, and Gaussian smearing of 0.02 eV, extrapolated to zero. Slabs and gases were relaxed in r²SCAN+rVV10. RPBE, rev-vdW-DF2 and HSE06 are single points on the r²SCAN+rVV10 structures and lattice, and of those only rev-vdW-DF2 has dispersion. The cell keeps the untreated lattice, so a modified layer can be strained. Energies have no zero-point, thermal or spin–orbit terms, and none is a barrier. Each slab's energy had a search for lower electronic states, spin-polarised ones included (a lighter one in HSE06). Each gas is the lowest of a few shapes, in each functional's own lowest spin, which needn't be the measured ground state.", "starting_surface": "La₃₆O₅₄, over 120.3 Å². The slab was cut from the bulk crystal, with 2 layers of five planes, of which the lowest is held. Its back is bare and relaxed.", "search": "Basin hopping with short anneals, on the learned potentials PET-MAD-XS and PET-MAD-S (1.6), which have no spin, tried 8,636 structures, with the added atoms on the surface, in its bonds and beneath it. The lowest structures at a neighbouring coverage (after a further search) and with other added elements were also tried here, first on a learned potential. The structure shown was missed by this coverage's own search, and made from the lowest with another element in the added one's place. The surface's own atoms could move, but none was added or lost beyond the exchange, which fixes only the net composition. A structure didn't count if a molecule had come off, if two like added atoms had bonded, if one lay among the held atoms, or if it stood over 6 Å above the starting top. DFT calculated 17 of them and relaxed 12, with PET-MAD-S choosing the optimiser's steps. The lowest in this cell needn't be the real surface's form, nor one that it can reach.", "known_errors": "This surface's values haven't been checked against measurements. On elemental metals, r²SCAN+rVV10 overbound 14 measured adatoms by a mean 12% of their bonds (0.41 eV), and RPBE erred by 5%. Against nine measured enthalpies of reactions among main-group gases, the bare electronic energies were off by a mean 2% (0.16 eV) in r²SCAN+rVV10, 8% in RPBE, 5% in rev-vdW-DF2 and 2% in HSE06. Against four of tungsten's fluorides, which also lack spin–orbit coupling, r²SCAN+rVV10 overbound by a mean 7% (0.9 eV). Removal energies haven't been checked against measurements, and aren't etch rates. They can jump by several eV between coverages, with how well the hole heals. Of about 1,600 whose remaining atoms another calculation also reached, a fifth were over 10% lower with the rest in its lowest known form. RPBE's removal energies can be far below the others'. In one test each on Si, TiN and HfO₂, relaxing the slabs in RPBE at its own volume raised them by 1, 5 and 19% (up to 0.65 eV), which closed under a fifth of that difference. A second search, twice as hard and from another seed, ended over 0.05 eV a cell above or below the first in 3 of 78 plain overlayers, and in 33 of 76 rebuilt layers. Those 33 differed by a median 3% of the mean reaction energy (0.04 eV), and four by over 10%. On the same structures and one k-point, VASP differed from our DFT code by a mean 0.7% in both 173 reaction energies (0.01 eV) and 100 removal energies (0.03 eV). Lower structures can still have been missed. A rebuilt layer's shift of levels depends on the structure that its search ended in, which all the methods share. In 76 such layers a second search moved it by a mean 22% (0.24 eV) in r²SCAN+rVV10, and by up to 2 eV, with a change of sign. It moved 78 plain overlayers' shifts by a mean 4%, and seven of those by 0.05 to 0.5 eV.", "lowest_structure_in_r²SCAN+rVV10": "Back bonds broken in the cell, besides those of the atoms that were exchanged: 22. Added atoms that lie beneath a neighbour: 0. Atoms other than H, N, O, S and halogens that lie over 1.2 Å from the starting places that they best match: 9 La (up to 2.4 Å). With so many moved, another matching of the atoms could give far fewer broken and new bonds. New bonds among the surface's own atoms: 8 La–O.", "reaction_energies_eV (negative is downhill)": [{"reaction": "O(surface) + 2 HCl(g) → 2 Cl(surface) + H₂O(g)", "mean_from_the_starting_surface": {"r²SCAN+rVV10": -3.05, "RPBE": -2.51, "rev-vdW-DF2": -2.79, "HSE06": -3.1}, "methods_on_its_sign": "they agree", "mean_from_2_to_4_in_the_cell": {"r²SCAN+rVV10": -3.4, "RPBE": -3.21, "rev-vdW-DF2": -3.23, "HSE06": -3.66}}, {"reaction": "O(surface) + Cl₂(g) → 2 Cl(surface) + 1/2 O₂(g)", "mean_from_the_starting_surface": {"r²SCAN+rVV10": -2.49, "RPBE": -1.96, "rev-vdW-DF2": -2.09, "HSE06": -2.44}, "methods_on_its_sign": "they agree"}], "taking_off_an_atom": {"about": "The energy to take one atom of the surface into the gas, alone or with ligands from within 5 Å. PET-MAD-S ranked up to 12 unlike atoms that have enough within that reach, mostly with only their own and the nearest others, and DFT relaxed what the easiest of those left behind. That had no further search, so each value is an upper bound on its reaction's energy in this cell. A lone atom was taken from a modified site. Bonds and moves are net changes, since a like atom can drop into the hole. Only these products were tried.", "from_this_surface": [{"leaves_as": "LaCl₃(g)", "its_unpaired_electrons_in_r²SCAN+rVV10": 0, "energy_eV": {"r²SCAN+rVV10": 6.85, "RPBE": 4.01, "rev-vdW-DF2": 6.33, "HSE06": 5.5}, "methods_on_the_sign": "they agree", "bonds_cut": {"La–O": 3, "La–Cl": 6}, "net_bonds_gained_by_the_rest": {"La–O": 1}, "its_ligands": "It had 3 of its 3 ligands already.", "atoms_tried": 9, "largest_move_of_the_rest_Å": 0.61, "with_the_rest_in_its_lowest_known_form": {"about": "Another calculation reached a lower structure of the remaining atoms, by taking LaCl₃ off the surface with O replaced by 2 Cl (4 in the cell), in another structure of that surface. Getting there from this one may take several hops, which weren't calculated.", "energy_eV": {"r²SCAN+rVV10": 6.03, "RPBE": 4.24, "rev-vdW-DF2": 5.75, "HSE06": 5.45}}}]}, "the_modified_layer": {"about": "All in r²SCAN+rVV10, as means over each group. For the surface's own atoms, two numbers are the values before and after the modification. Bonds are judged by distance. A back bond joins two of the starting surface's atoms, other than H and terminal groups, and counts as broken once it's 25% longer or another atom has gone into it. ICOHP (more negative for a stronger covalent bond, and not a bond energy) and the bond order ICOBI come from our DFT code's own, still provisional projection, and compare only between bonds of the same elements. Bader's charges are left out where their basins are in doubt. Löwdin's depend on the projection, and show only trends.", "added_atoms": [{"atoms": "8 Cl, bonded to 3 La", "height_over_those_Å": 1.82, "Bader_charge_e": -0.74, "Löwdin_charge_e": -0.28, "Cl–La": {"length_Å": 2.933, "range_Å": [2.87, 3.01], "ICOHP_eV": -2.47, "ICOBI": 0.38}}], "lowest_and_highest_added_atom_over_the_starting_top_Å": [1.57, 1.75], "mean_distance_to_the_nearest_like_added_atom_Å": {"Cl": 3.72}, "the_surface's_atoms": [{"atoms": "3 La, bonded to 2 Cl of the added atoms", "rise_Å": 0.59, "Bader_charge_e": [2.09, 2.09], "change_of_Löwdin_charge_e": -0.11, "back_bonds_an_atom": {"before": 6.0, "kept": 4.0, "broken": 1.3, "lost_in_the_exchange": 0.7, "new": {"O": 0.3}}, "kept_back_bonds": {"to": "O", "length_Å": [2.566, 2.436], "ICOHP_eV": [-3.02, -3.79], "ICOBI": [0.467, 0.557]}}, {"atoms": "6 La, bonded to 3 Cl of the added atoms", "rise_Å": 0.43, "Bader_charge_e": [2.09, 2.07], "change_of_Löwdin_charge_e": -0.16, "back_bonds_an_atom": {"before": 6.0, "kept": 3.0, "broken": 1.3, "lost_in_the_exchange": 1.7, "new": {"O": 0.5}}, "kept_back_bonds": {"to": "O", "length_Å": [2.597, 2.359], "ICOHP_eV": [-2.8, -4.32], "ICOBI": [0.436, 0.641]}}], "broken_back_bonds_in_the_cell": 22}, "levels_eV": {"about": "The edges are the highest filled and lowest empty levels on the mesh, from the vacuum over the top face. The whole slab's are often states of its untreated back, so the upper half's take only levels with a third or more of their weight above about the starting slab's middle, and can jump by 1 eV or more as a level crosses that share. They are a thin slab's, which may be surface states, and aren't the bulk's ionisation energy or electron affinity.", "edges": {"r²SCAN+rVV10": {"before": {"whole_slab": [-5.77, -1.34], "upper_half": [-5.77, -1.35]}, "after": {"whole_slab": [-7.45, -3.72], "upper_half": [-7.46, -3.72]}}, "HSE06": {"before": {"whole_slab": [-6.39, -1.05], "upper_half": [-6.39, -1.05]}, "after": {"whole_slab": [-8.08, -3.25], "upper_half": [-8.09, -3.25]}}}, "rise_of_the_vacuum_level_over_the_held_atoms'_potential": {"r²SCAN+rVV10": 1.66, "RPBE": 1.68, "rev-vdW-DF2": 1.54, "HSE06": 1.66}}, "other_structures": {"others_that_r²SCAN+rVV10_relaxed_to_within_0.01_to_0.2_eV_a_cell": 0, "some_with_other_sites_or_bonds (which needn't be the next lowest)": [{"r²SCAN+rVV10_energy_above_this_one_eV_a_cell": 0.67, "added_atoms": "8 Cl bonded to 3 La. Broken bonds of the surface's own: 0. New ones: 6."}, {"r²SCAN+rVV10_energy_above_this_one_eV_a_cell": 0.75, "added_atoms": "8 Cl bonded to 3 La. Broken bonds of the surface's own: 4. New ones: 6."}]}, "structure": {"about": "Relaxed in r²SCAN+rVV10, in Cartesian Å, and without its 54 deepest atoms.", "cell": [[11.786, 0.0, 0.0], [-5.893, 10.207, 0.0], [0.0, 0.0, 30.0]], "added": ["Cl 5.81 1.07 14.02", "Cl -2.03 8.09 14.02", "Cl 2.08 7.93 14.02", "Cl 5.76 7.82 14.01", "Cl 8.01 4.50 13.99", "Cl 2.07 1.19 13.87", "Cl 3.81 4.63 13.87", "Cl -0.05 4.41 13.85"], "others": ["O 9.75 1.20 13.03", "La 11.62 0.07 12.43", "La 7.94 0.07 12.34", "La 5.90 3.41 12.32", "La -0.03 6.87 12.31", "La -3.94 6.85 12.24", "La 9.81 3.23 11.99", "La 3.93 0.01 11.92", "La 1.96 3.41 11.90", "La 3.89 6.82 11.90", "O 4.11 2.37 11.35", "O 1.75 5.81 11.33", "O 0.13 9.00 11.32", "O -4.15 8.96 11.30", "O 6.09 5.55 11.30", "O 0.08 2.06 11.30", "O 3.89 9.15 11.27", "O 7.59 2.18 11.25", "O -1.98 6.10 11.23", "O -1.96 3.43 9.75", "O 3.89 0.00 9.71", "O 3.95 6.75 9.68", "O 1.98 3.42 9.66", "La -0.01 2.40 8.76", "La 3.82 2.20 8.73", "La 2.07 5.61 8.73", "La -1.98 5.56 8.72", "La -0.11 9.15 8.72", "La -3.84 9.12 8.71", "La 3.91 8.94 8.71", "La 7.97 2.32 8.71", "La 5.81 5.72 8.69"]}, "run_times": ["r²SCAN+rVV10 relaxation of the starting surface in our DFT code, with other functionals' single points (90 atoms): 2,592 s on 16 vCPUs (Intel Xeon).", "r²SCAN+rVV10 relaxations of a gas in our DFT code, with other functionals' single points, 5 runs (2 to 4 atoms): 93 to 800 s each on 8 vCPUs (AMD EPYC, Intel Xeon).", "relaxations with the treatment undone, on the learned potential PET-MAD-S (1.6): 94 s on 16 vCPUs (AMD EPYC).", "HSE06 single points in our DFT code, from r²SCAN+rVV10's states, 2 runs (90 to 94 atoms): 48 to 72 s each on one H100.", "basin hopping on the learned potentials PET-MAD-XS and PET-MAD-S (1.6), 3 runs (94 atoms): 1,213 to 1,554 s each on 16 vCPUs (AMD EPYC, Intel Xeon).", "r²SCAN+rVV10 relaxations of a coverage's candidates in our DFT code, with other functionals' single points, 2 runs (94 atoms): 560 to 2,747 s each on 16 vCPUs (AMD EPYC).", "relaxations with a learned potential, and not DFT, 3 runs (94 atoms): 1 to 2 s each on one shared H100.", "r²SCAN+rVV10 relaxations of the surfaces that products leave behind, in our DFT code, with other functionals' single points (90 atoms): 1,282 s on 16 vCPUs (AMD EPYC 9755)."]}